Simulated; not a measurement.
{"formula": "Sn3Ir2S3", "space_group": "R-3", "property": "electric field gradients and quadrupole couplings", "method": {"name": "r²SCAN", "program": "dft", "known_error": "These runs use's own PAW data, which differ from the ground state's."}, "notes": ["The gradients are for atoms at rest. Vzz is the tensor's principal value of largest size. A coupling is the size of eQVzz/h, for the isotope's tabulated quadrupole moment Q (Stone, IAEA, INDC(NDS)-0833, 2021). A site's number counts its element's sites in the structure's order.", "Spin–orbit coupling is left out, which can move the gradients at and beside Sn and Ir. In our tests it moved some heavy elements' by next to nothing, and Bi's in Bi₂Se₃ by over half."], "caution": "Some of these results are doubtful; see the notes after them.", "structure": {"cell": {"a": 12.376, "c": 15.187}, "sites": [["Sn", "18f", 0.0163, 0.1768, 0.3395], ["Sn", "18f", 0.0587, 0.6008, 0.6031], ["Ir", "6c", 0, 0, 0.2416], ["Ir", "18f", 0, 0.4983, 0.2414], ["S", "18f", 0.0178, 0.1819, 0.8348], ["S", "18f", 0.0517, 0.6002, 0.1002]], "relaxed_in": "r²SCAN", "starting_structure": "a calculated one from the Alexandria database"}, "values": {"sites": {"Sn1": {"Vzz_1e21_V_per_m2": -41.6, "asymmetry": 0.56}, "Sn2": {"Vzz_1e21_V_per_m2": -41.3, "asymmetry": 0.56}, "Ir1": {"Vzz_1e21_V_per_m2": -2.05, "asymmetry": 0.0, "Vzz_axis": "along c", "isotope": "191Ir", "quadrupole_coupling_size_MHz": 40.4, "highest_NQR_line_MHz": 20.2}, "Ir2": {"Vzz_1e21_V_per_m2": 5.0, "asymmetry": 0.92, "Vzz_axis": "at 72° to its shortest bond (to S)", "isotope": "191Ir", "quadrupole_coupling_size_MHz": 98.7, "highest_NQR_line_MHz": 55.9}, "S1": {"Vzz_1e21_V_per_m2": -2.87, "asymmetry": 0.13, "isotope": "33S", "quadrupole_coupling_size_MHz": 4.81, "highest_NQR_line_MHz": 2.41}, "S2": {"Vzz_1e21_V_per_m2": -2.53, "asymmetry": 0.69, "isotope": "33S", "quadrupole_coupling_size_MHz": 4.24, "highest_NQR_line_MHz": 2.28}}}, "ground_state": {"method": "r²SCAN", "program": "dft", "energy_above_hull_meV_per_atom": 0, "magnetic_order": "none"}, "notes_on_the_results": {"notes": ["By Löwdin's projections in the DFT code, Ir1's d orbitals hold 8.10 electrons, and dxy + dx²−y² − (dxz + dyz)/2 − dz² is −0.08, with z along the axis of Vzz; Ir2's d orbitals hold 8.09 electrons, and dxy + dx²−y² − (dxz + dyz)/2 − dz² is +0.06, with z along the axis of Vzz. These counts move charge from anions to cations, so they compare only between sites with like neighbours, and to about 0.03 electron. A positive imbalance makes Vzz more positive, but uneven p orbitals, which aren't counted, often outweigh it.", "The gradient at Ir1 and Ir2 is less sure than the known error says.", "Where the asymmetry is near 1, Vzz's sign and axis say little.", "The remaining notes are on the crystal's structure and ground state.", "At its size, the gap in r²SCAN is typically 20 to 40% too narrow, by our tests, and can be under half the real one."]}, "run_times": {"this_property": ["r²SCAN single point with electric field gradients (32 atoms, 54 k-points): 46 s on 4 vCPUs (Intel Xeon).", "r²SCAN single point (32 atoms, 54 k-points): 19 s on 16 vCPUs (AMD EPYC).", "Together these used 8.1 vCPU-minutes."]}}